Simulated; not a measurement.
{"formula": "RbLu(SeO4)2", "space_group": "P-3", "property": "spin–orbit splittings at the band edges", "method": {"name": "r²SCAN with spin–orbit coupling", "program": "dft", "known_error": "In our tests on 11 semiconductors with no atom heavier than tellurium, r²SCAN's split-off energies were typically 5% under the measured ones (in Carrier and Wei, arXiv:cond-mat/0403409), while its gaps are usually too narrow, and its spin splittings have had only one test against measurement (Sakano et al., arXiv:1205.3005)."}, "notes": ["The bands, and so the gap, were made self-consistent with spin–orbit coupling, with no atom moved.", "The crystal has an inversion, which with time reversal keeps every level twofold, so no band's spins are split.", "r²SCAN puts lutetium's filled 4f level too high, so it may form the valence top here or mix into it, where a real crystal's doesn't.", "Coordinates of k are in the reciprocal axes of the conventional cell.", "The remaining notes are on the crystal's structure and ground state.", "The gap in r²SCAN is typically 20 to 30% too narrow, by our tests."], "values": {"r²SCAN_gap_without_the_coupling_eV": 4.77, "r²SCAN_gap_with_the_coupling_eV": 4.72, "valence_top_at": "near k = (0.33, 0.33, 0.12)", "conduction_bottom_at": "Γ", "valence_spin_splitting_meV": 0, "valence_spin_splitting_coefficient_α_eV_Å": 0, "conduction_spin_splitting_meV": 0, "conduction_spin_splitting_coefficient_α_eV_Å": 0}, "structure": {"cell": {"a": 5.331, "c": 8.469}, "sites": [["Rb", "1a", 0, 0, 0], ["Lu", "1b", 0, 0, 0.5], ["Se", "2d", "1/3", "2/3", 0.2732], ["O", "2d", "1/3", "2/3", 0.0827], ["O", "6g", 0.0713, 0.3546, 0.3412]], "relaxed_in": "r²SCAN", "starting_structure": "a guess, made by putting other elements into another crystal's structure, and relaxing or resizing it with learned potentials"}, "ground_state": {"method": "r²SCAN", "program": "dft", "energy_above_hull_meV_per_atom": 0, "magnetic_order": "none"}, "notes_on_the_results": {"notes": ["Without the coupling, neither edge is a threefold level that lies clear of the other bands, so no split-off energy is given."]}, "run_times": {"this_property": ["r²SCAN+SOC single point with band energies (12 atoms, 48 k-points, with a search for the band edges over many further k-points): 16 s on 16 vCPUs (Intel Xeon)."]}}